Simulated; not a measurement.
{"formula": "TmNi2B2C", "space_group": "I4/mmm", "property": "electric field gradients and quadrupole couplings", "method": {"name": "r²SCAN", "program": "our DFT code", "known_error": "In our tests on 74 crystals, 83 quadrupole couplings of various elements lay typically 10% from the measured ones, and within 25% four times in five, though small ones can be far off."}, "notes": ["The gradients are for atoms at rest. Vzz is the tensor's principal value of largest size. A coupling is the size of eQVzz/h, for the isotope's tabulated quadrupole moment Q (Stone, IAEA, INDC(NDS)-0833, 2021).", "The gradient at Ni is less sure than the known error says. In our repeats of gradients over 0.3 × 10²¹ V/m² that passed our other checks, our DFT code's and VASP's sizes differed by over a quarter at 17 of 48 sites of Ni and 12 of 44 of Ir, against 4% of all others.", "In our tests on five metals of lanthanides with 4f in the core, each relaxed in both codes, our DFT code's and VASP's gradients at atoms other than the lanthanide and Pt differed by up to a quarter, and small ones and their asymmetries by more.", "Any hyperfine field from the 4f moments of Tm is left out.", "The remaining notes are on the crystal's structure and ground state.", "Tm is calculated as trivalent, with its 4f electrons held in the core, so their moment and levels are left out. Its PAW file is pslibrary's, regenerated with an added f projector that was set by agreement with VASP."], "caution": "Some of these results are doubtful; see the notes after them.", "structure": {"cell": {"a": 3.464, "c": 10.494}, "sites": [["Tm", "2a", 0, 0, 0], ["Ni", "4d", 0, 0.5, 0.25], ["B", "4e", 0, 0, 0.3582], ["C", "2b", 0, 0, 0.5]], "relaxed_in": "r²SCAN", "starting_structure": "a calculated one from the Materials Project"}, "values": {"sites": {"Tm": {"Vzz_1e21_V_per_m2": null}, "Ni": {"Vzz_1e21_V_per_m2": 2.37, "asymmetry": 0.0, "isotope": "61Ni", "quadrupole_coupling_size_MHz": 9.29, "highest_NQR_line_MHz": 4.65}, "B": {"Vzz_1e21_V_per_m2": -1.32, "asymmetry": 0.0, "Vzz_axis": "along c (towards a neighbouring C)", "isotope": "11B", "quadrupole_coupling_size_MHz": 1.3, "highest_NQR_line_MHz": 0.649}, "C": {"Vzz_1e21_V_per_m2": -1.75, "asymmetry": 0.0}}}, "ground_state": {"method": "r²SCAN", "program": "our DFT code", "energy_above_hull_meV_per_atom": 0, "magnetic_order_without_4f_moments": "none"}, "notes_on_the_results": {"notes": ["In 10²¹ V/m², Vzz comes out as +16.7 (asymmetry 0.00) at Tm. That isn't given as a value, since the 4f electrons are frozen as a round shell, which leaves out their own gradient.", "By Löwdin's projections, B's p orbital along the axis of Vzz holds 0.96 electrons, and the two across it 0.87 each on average. These counts move charge from anions to cations, so they compare only between sites with like neighbours, and to about 0.03 electron. In our tests an imbalance of under 0.2 electron followed the gradient poorly.", "At Ni and C, a coarser mesh of k-points may change the gradient by up to a quarter, or by 0.04 × 10²¹ V/m² where it is small."]}, "run_times": {"this_property": ["Our DFT code, r²SCAN single point with electric field gradients (6 atoms, 6,561 k-points): 9 s on 16 vCPUs (AMD EPYC).", "Our DFT code, r²SCAN single point with electric field gradients (6 atoms, 3,087 k-points): 13 s on 4 vCPUs (AMD EPYC).", "Our DFT code, r²SCAN single point (6 atoms, 1,600 k-points): 11 s on 4 vCPUs (AMD EPYC).", "Together these used 4.0 vCPU-minutes."]}}